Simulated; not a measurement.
{"formula": "RbI", "space_group": "Fm-3m", "property": "a structure, formation energy and energy above competing phases from up to four learned potentials", "method": {"name": "a look by learned potentials, starting from the crystal as relaxed in r²SCAN+rVV10", "program": "UPET 0.3.1; MACE 0.3.16; ASE 3.30", "run_in": "the learned potential PET-MAD", "as_run": ["Learned potentials relaxed the crystal again, with its symmetry kept, so the structure and all values here come from their relaxations and not from DFT's. They give no moments and no gap. This is PET-MAD's structure."], "in_general": "Up to four learned potentials, and not DFT, relax the crystal, its elements and its likeliest competing phases: PET-MAD 1.6 and PET-OMATPES, which learned r²SCAN, and PET-OMat and MACE-MPA-0, which learned PBE. The first that suits it gives the values. None has dispersion or tells magnetic orders apart. For nine in ten dense, nonmagnetic crystals, volume was within 1% of r²SCAN's, and energy above competing phases within 25 meV per atom. ASE relaxes each structure, and our own scripts compare their energies. A gas is taken as a solid, with a fixed correction to r²SCAN's gas in the potentials that learned that functional."}, "notes": ["potential | learned from | space group | volume (Å³ per atom) | formation energy (eV per atom) | height above the lowest mixture (meV per atom) | height above the formula's lowest other listed structure (meV per atom)", "Fixed settings of the potentials' relaxations of a crystal and its competing phases, unless a run says otherwise: BFGS moves the atoms and the cell together, in steps of up to 0.15 Å, until the forces are under 0.003 eV/Å or ten energies in a row lie within 0.04 meV per atom. It stops after 300 steps, or fewer in a cell of over 20 atoms, and has then settled only if its energy moved by under 2 meV per atom in the last fifth of those steps."], "structure": {"cell": {"a": 7.303}, "sites": [["Rb", "4a", 0, 0, 0], ["I", "4b", 0.5, 0.5, 0.5]], "relaxed_in": "r²SCAN+rVV10", "starting_structure": "a measured one from the Crystallography Open Database"}, "values": {"volume_in_a_learned_potential_at_its_own_relaxed_structure_in_Å³_per_atom": 50.52, "formation_energy_in_a_learned_potential_at_its_own_relaxed_structures_in_eV_per_atom": -1.743, "energy_above_competing_phases_in_a_learned_potential_at_its_own_relaxed_structures_in_meV_per_atom": -278}, "notes_on_the_results": {"notes": ["Learned potentials relaxed the crystal again, with its symmetry kept, so the structure and all values here come from their relaxations and not from DFT's. They give no moments and no gap. This is PET-MAD's structure.", "Relaxed RbI: space group Fm-3m, 2 atoms in the primitive cell, 50.52 Å³ per atom, 3.49 g/cm³", "{\"group\": \"Fm-3m\", \"cell\": {\"a\": 7.394}, \"sites\": [[\"Rb\", \"4a\", 0, 0, 0], [\"I\", \"4b\", 0.5, 0.5, 0.5]]}", "Neighbours: Rb has 6 I at 3.70 Å [RbI₆ octahedron]. I has 6 Rb at 3.70 Å.", "PET-MAD | r²SCAN | Fm-3m | 50.52 | −1.743 | −278 | −23", "PET-OMATPES | r²SCAN | Fm-3m | 50.81 | −1.785 | −272 | −22", "PET-OMat | PBE | Fm-3m | 52.55 | −1.514 | −254 | −20", "MACE-MPA-0 | PBE | Fm-3m | 51.73 | −1.515 | −240 | −22", "Each potential's energies are on its own scale. It relaxed the elements too, and the listed phases that were likeliest to compete: 2 compounds of other formulas and 3 other structures of this formula. In PET-MAD the energy above these competing phases is −278 meV per atom, which is the height above the mixture.", "In each potential, the lowest mixture is 85% Rb₆I₅ (from Alexandria, space group C2/m) and 15% RbI₃ (from the Materials Project, space group Pnma), by atoms. In each potential, the formula's lowest other listed structure is RbI (structure by analogy, space group P6_3/mmc).", "Relaxing the crystal took 2 steps in PET-MAD, 2 steps in PET-OMATPES (from PET-MAD's result), 3 steps in PET-OMat and 3 steps in MACE-MPA-0."]}, "run_times": {"this_calculation": ["The learned potentials MACE-MPA-0, PET-MAD, PET-OMat and PET-OMATPES, relaxation in each, 10 runs: from 13 s (2 atoms) to 28 s (16 atoms) on 4 vCPUs, summing to 3.2 min."]}}